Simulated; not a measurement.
{"formula": "NaBO2", "space_group": "R-3c", "property": "relaxed structure and ground state", "method": {"name": "MS2", "program": "VASP 6.6.1", "in_general": "The crystal is relaxed with density functional theory in VASP, a plane-wave PAW code, using MS2, a meta-GGA functional, with spin. DFT starts from a learned potential's guess (PET-MAD or PET-OMat) where that lies near the starting structure, and from the starting structure too where the guess goes far. A few collinear magnetic orders are tried wherever a moment survives, and the relaxation keeps the starting symmetry unless such an order lowers it. All this is at 0 K, for perfectly ordered crystals, without zero-point energy, spin–orbit coupling, a Hubbard U or long-range dispersion forces. VASP gives the energies, forces and stresses, and our own optimiser moves the atoms and the cell, with the stress corrected for the finite cutoff. In our tests, runs on one structure settled in states up to 0.17 eV per atom apart, and volumes were up to 8% too small."}, "structure": {"cell": {"a": 11.84, "c": 6.361}, "sites": [["Na", "18e", 0.4369, 0, 0.25], ["B", "18e", 0.121, 0, 0.25], ["O", "18e", 0.2314, 0, 0.25], ["O", "18e", 0.883, 0, 0.25]], "relaxed_in": "MS2", "starting_structure": "a calculated one from the Materials Project", "before_relaxation": {"space_group": "R-3c", "cell": {"a": 11.839, "c": 6.311}, "sites": [["Na", "18e", 0.4368, 0, 0.25], ["B", "18e", 0.1218, 0, 0.25], ["O", "18e", 0.2323, 0, 0.25], ["O", "18e", 0.8832, 0, 0.25]]}}, "values": {"volume_Å3_per_atom": 10.73, "density_g_per_cm3": 2.55, "formation_energy_eV_per_atom": -2.297, "band_gap_eV": 4.58, "least_direct_gap_eV": 4.58, "magnetic_order": "none"}, "notes_on_the_results": {"notes": ["Relaxed NaBO₂: space group R-3c, 24 atoms in the primitive cell, 10.73 Å³ per atom, 2.55 g/cm³", "Neighbours: Na has 7 O at 2.43 to 2.59 Å. B has 3 O (1 at 1.31 and 2 at 1.41 Å). O1 has 1 B at 1.31 Å and 5 Na (1 at 2.43, 2 at 2.44 and 2 at 2.59 Å). O2 has 2 B at 1.41 Å (123° apart) and 2 Na at 2.46 Å. The shortest Na–B distance is 2.83 Å and Na–Na 3.00 Å.", "Formation energy: −2.297 eV per atom, from bcc Na (space group Im-3m), α-rhombohedral B (space group R-3m) and O₂ molecules.", "Magnetism: no moments survive from a start with parallel spins.", "Band gap (MS2): 4.58 eV, direct, at Γ."]}, "run_times": {"this_calculation": ["The learned potential PET-MAD, first guess at the structure, which DFT may not use (24 atoms): 12 s on 4 vCPUs (Intel Xeon).", "VASP, MS2 single point, 2 runs (24 atoms): 5.2 min (3×3×3 k-mesh, spin-polarised, light settings) and 7.3 min (80 k-points) on 4 vCPUs (AMD EPYC).", "The learned potential PET-OMat, finite-difference Hessian to precondition DFT's relaxation (24 atoms): 15 s on 4 vCPUs (Intel Xeon).", "VASP, MS2 relaxation (24 atoms, 3×3×3 k-mesh, 3 steps): 3.5 min on 16 vCPUs (AMD EPYC).", "VASP, MS2 single point with band energies (24 atoms, 54 k-points, bands at 51 k-points): 4.3 min on 16 vCPUs (Intel Xeon).", "Together these used 3.0 vCPU-hours."]}}